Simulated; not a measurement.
{"formula": "CsAuCl3", "space_group": "I4/mmm", "property": "an insulator's quasiparticle gap, with spin–orbit coupling", "method": {"name": "G₀W₀ with spin–orbit coupling, starting from the crystal as relaxed in r²SCAN+rVV10", "program": "dft", "run_in": "G₀W₀ with spin–orbit coupling", "as_run": ["G₀W₀ from r²SCAN, by the DFT code, on the structure that r²SCAN+rVV10 relaxed in the DFT code, with the screening's full dependence on frequency and without phonons. Each band edge is then moved as spin–orbit coupling moves it in r²SCAN."], "by_quantity": ["band gap, least direct gap: G₀W₀ from r²SCAN, plus r²SCAN's shift by spin–orbit coupling"], "in_general": "One step of many-body perturbation theory corrects the band edges, usually r²SCAN's. With elements beyond Ni, each then moves as spin–orbit coupling moves it in r²SCAN. Excitons and phonons are left out. On 23 heavy-atom crystals it missed measured gaps by 0.2 eV on average and 0.9 at worst, mostly too wide. Beyond those, CsF's was 0.8 too narrow. Copper's filled d levels make gaps about 1 eV too narrow, probably partly because our basis is incomplete. The DFT code calculates the quasiparticle levels, and r²SCAN's with and without the coupling. Our own scripts extrapolate the first in plane waves and k-points, interpolate them onto the crystal's denser bands, and add the coupling's effect.", "caveats": ["No parameter was fitted to measurement, but r²SCAN is G₀W₀'s usual start here because it came nearest to measured gaps in tests, which may have included this crystal."]}, "notes": ["G₀W₀ from r²SCAN, by the DFT code, on the structure that r²SCAN+rVV10 relaxed in the DFT code, with the screening's full dependence on frequency and without phonons. Each band edge is then moved as spin–orbit coupling moves it in r²SCAN."], "caution": "Some of these results are doubtful; see the notes after them.", "values": {"band_gap_by_G₀W₀_plus_r²SCAN's_shift_by_spin–orbit_coupling_in_eV": 1.11, "least_direct_gap_by_G₀W₀_plus_r²SCAN's_shift_by_spin–orbit_coupling_in_eV": 1.15, "excess_of_the_least_direct_gap_over_the_band_gap_by_G₀W₀_plus_r²SCAN's_shift_by_spin–orbit_coupling_in_eV": 0.04}, "structure": {"cell": {"a": 7.342, "c": 10.799}, "sites": [["Cs", "4d", 0, 0.5, 0.25], ["Au", "2a", 0, 0, 0], ["Au", "2b", 0, 0, 0.5], ["Cl", "4e", 0, 0, 0.2143], ["Cl", "8h", 0.2744, 0.2744, 0]], "relaxed_in": "r²SCAN+rVV10", "starting_structure": "a measured one from the Crystallography Open Database"}, "notes_on_the_results": {"notes": ["Band gap in G₀W₀, with spin–orbit coupling: 1.11 eV, indirect, from a point near k = (0.4, 0, 0) to a point near k = (0.5, 0, 0.17). At their nearest, the two edges' k-points lie 0.13 Å⁻¹ apart. The least direct gap is 1.15 eV, at a point near k = (0.46, 0, 0). Here k is in the reciprocal axes of the conventional cell. Without the coupling the band gap is 1.14 eV. The steps and the error that follow are of that gap.", "In r²SCAN without rVV10, G₀W₀'s two edge states lie 0.56 eV apart. With bare exact exchange in place of r²SCAN's exchange and correlation they would lie 4.9 eV apart, so screening takes back 3.8 eV. The quasiparticles' weights Z are 0.69 at the top and 0.69 at the bottom.", "Convergence: 128 k-points, with the screening and the empty bands cut off at 100 eV, give an unconverged 1.15 eV. Extrapolating the mesh, from 64 and 128 points, changes that by +0.06 eV. Extrapolating the basis, by runs with harder PAW files and cutoffs of up to 260 eV on a coarser mesh, and by a remainder that is fitted to higher cutoffs in small cells, changes it by −0.07 eV. An edge lies between the mesh's points, where the correction is interpolated. The numerical error is about ±0.14 eV, mostly from carrying the basis's effect from the coarser mesh to the edge states."], "on_the_method": {"caveats": ["An edge lies between the mesh's points, where the correction is interpolated. The numerical error is about ±0.14 eV, mostly from carrying the basis's effect from the coarser mesh to the edge states."], "uncertainty_of_the_calculation": {"band gap": "0.14 eV"}}}, "run_times": {"this_calculation": ["G₀W₀@r²SCAN quasiparticle energies with their ground state, 4 runs (10 atoms): from 14 s (4 k-points, 710 bands, 100 eV screening cutoff) to 2.0 min (4 k-points, 1,450 bands, 165 eV screening cutoff) on 4 vCPUs (Intel Xeon), summing to 3.7 min.", "G₀W₀@r²SCAN quasiparticle energies with their ground state, 2 runs (10 atoms): 32 s (4×4×4 k-mesh, 710 bands, 100 eV screening cutoff) and 46 s (4 k-points, 2,820 bands, 260 eV screening cutoff) on 16 vCPUs.", "G₀W₀@r²SCAN quasiparticle energies with their ground state (10 atoms, 128 k-points, 710 bands, 100 eV screening cutoff): 31 s on 60 vCPUs (AMD EPYC).", "r²SCAN+rVV10 single point with band energies, 3 runs (10 atoms, 75 k-points): from 8 s (bands at 6 k-points) to 8 s (bands at 2 k-points) on 4 vCPUs (Intel Xeon), summing to 24 s.", "r²SCAN single point, 2 runs (10 atoms): 6 s (3×3×3 k-mesh) and 9 s (5×5×5 k-mesh) on 4 vCPUs.", "r²SCAN single point with band energies, 3 runs (10 atoms, 75 k-points): from 8 s (bands at 24 k-points) to 17 s (bands at 62 k-points) on 4 vCPUs, summing to 33 s.", "r²SCAN+SOC single point with band energies (10 atoms, 75 k-points, with a search for the band edges over many further k-points): 11 s on 16 vCPUs (AMD EPYC).", "Together these used 74 vCPU-minutes."]}}